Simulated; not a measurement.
{"formula": "CoZn2Si", "space_group": "P6_3/mmc", "property": "electric field gradients and quadrupole couplings", "method": {"name": "r²SCAN", "program": "dft", "known_error": "In our tests on 74 crystals, 83 quadrupole couplings of various elements lay typically 10% from the measured ones, and within 25% four times in five, though small ones can be far off."}, "notes": ["The gradients are for atoms at rest. Vzz is the tensor's principal value of largest size. A coupling is the size of eQVzz/h, for the isotope's tabulated quadrupole moment Q (Stone, IAEA, INDC(NDS)-0833, 2021).", "The remaining notes are on the crystal's structure and ground state.", "r²SCAN puts the magnetic metals Cr, Fe and Co too low in energy beside many of their compounds, so one that has been made can seem unstable, most of all where that element is among its competing phases."], "caution": "Some of these results are doubtful; see the notes after them.", "structure": {"cell": {"a": 3.87, "c": 7.975}, "sites": [["Co", "2c", "1/3", "2/3", 0.25], ["Zn", "4f", "1/3", "2/3", 0.5754], ["Si", "2b", 0, 0, 0.25]], "relaxed_in": "r²SCAN", "starting_structure": "a calculated one from the Alexandria database"}, "values": {"sites": {"Co": {"Vzz_1e21_V_per_m2": -1.0, "asymmetry": 0.0, "Vzz_axis": "along c", "isotope": "59Co", "quadrupole_coupling_size_MHz": 10.2, "highest_NQR_line_MHz": 2.18}, "Zn": {"Vzz_1e21_V_per_m2": -1.32, "asymmetry": 0.0, "isotope": "67Zn", "quadrupole_coupling_size_MHz": 3.89, "highest_NQR_line_MHz": 1.17}, "Si": {"Vzz_1e21_V_per_m2": 7.16, "asymmetry": 0.0}}}, "ground_state": {"method": "r²SCAN", "program": "dft", "energy_above_hull_meV_per_atom": 75, "magnetic_order": "none"}, "notes_on_the_results": {"notes": ["By Löwdin's projections, Co's d orbitals hold 8.22 electrons, and dxy + dx²−y² − (dxz + dyz)/2 − dz² is −0.08, with z along the axis of Vzz. These counts move charge from anions to cations, so they compare only between sites with like neighbours, and to about 0.03 electron. A positive imbalance makes Vzz more positive, but uneven p orbitals, which aren't counted, often outweigh it.", "At Zn and Si, a coarser mesh of k-points may change the gradient by up to a quarter, or by 0.04 × 10²¹ V/m² where it is small."]}, "run_times": {"this_property": ["r²SCAN single point with electric field gradients (8 atoms, 4,851 k-points): 23 s on 16 vCPUs (Intel Xeon).", "r²SCAN single point with electric field gradients (8 atoms, 2,312 k-points): 45 s on 4 vCPUs (Intel Xeon).", "r²SCAN single point (8 atoms, 1,183 k-points): 30 s on 4 vCPUs (Intel Xeon).", "Together these used 11 vCPU-minutes."]}}